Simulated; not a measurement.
{"formula": "ZnSiO3", "space_group": "R-3", "property": "surface energy and band edges", "of": {"face": "(1 0 -1 1)", "termination": "O, with Si at 0.45 Å beneath it as cut"}, "method": {"name": "r²SCAN on a slab, with HSE06 for the band edges that are marked so", "program": "dft", "known_error": "In our tests on ten faces, ionisation energies were on average 0.4 eV off in HSE06 and 0.8 in r²SCAN, and up to 1.1 and 1.7 too low (MgO), and seven faces' affinities 0.3 and 0.4 eV off on average, and up to 0.9 and 1.2; the surface energy is untested."}, "notes": ["The band edges are the crystal's own, and leave out the face's states in the gap.", "The cut breaks 17.6 Si–O (1.77 to 1.81 Å) and 8.8 Zn–O (2.30 Å) bonds per nm², for the two new faces together.", "The slab is bare and stoichiometric. A learned potential (PET-OMat) chose its cut and starting positions, from which r²SCAN relaxed it, with its middle held. A reconstruction may have been missed.", "The remaining notes are on the crystal's structure and ground state.", "The gap in r²SCAN is typically 20 to 30% too narrow, by our tests."], "caution": "Some of these results are doubtful; see the notes after them.", "structure": {"cell": {"a": 4.748, "c": 13.774}, "sites": [["Zn", "6c", 0, 0, 0.132], ["Si", "6c", 0, 0, 0.3397], ["O", "18f", 0.0091, 0.3816, 0.9281]], "relaxed_in": "r²SCAN", "starting_structure": "a calculated one from the Open Quantum Materials Database", "slab": {"atoms": 50, "thickness_A": 19.7, "surface_cell": {"a": 4.75, "b": 5.35, "gamma": 116.4}}}, "values": {"surface_energy_J_per_m2": 1.1, "ionisation_energy_eV": 8.54, "electron_affinity_eV": 3.83, "ionisation_energy_hse06_eV": 9.4, "electron_affinity_hse06_eV": 3.44, "gap_at_face_eV": 4.02, "filled_surface_states_above_valence_top_eV": 0.2, "empty_surface_states_below_conduction_bottom_eV": 0.5, "tensile_surface_stress_averaged_over_directions_N_per_m": 1.2, "outer_atoms_move_out_from_slab_middle_A": {"O": 0.19}}, "ground_state": {"method": "r²SCAN", "program": "dft", "energy_above_hull_meV_per_atom": 115, "magnetic_order": "none"}, "notes_on_the_results": {"notes": ["The surface stress isn't converged with thickness: a thinner slab gives 0.9 N/m.", "The remaining notes are on the crystal's structure and ground state.", "Another structure of this formula, a measured one (COD 2106565) in space group C2/c, lies 88 meV per atom below the crystal."]}, "run_times": {"this_property": ["The learned potential PET-OMat, first guess at the structure, which DFT may not use (10 atoms): 7 s on 4 vCPUs (Intel Xeon).", "The learned potential PET-OMat, screening and relaxations of candidate slabs, 3 runs (at most 128 atoms): from 62 s (1 face) to 6.0 min (14 faces) on 16 vCPUs, summing to 9.0 min.", "r²SCAN relaxation in a fixed cell, 6 runs (cell with vacuum): from 8 s (30 atoms, 16 k-points, 5 steps) to 36 s (80 atoms, 6 k-points, 7 steps) on 16 vCPUs (AMD EPYC), summing to 97 s.", "r²SCAN single point, 6 runs: from 10 s to 15 s (both of those: 30 atoms, 9 k-points, cell with vacuum) on 4 vCPUs (AMD EPYC), summing to 73 s.", "r²SCAN single point, 6 runs (cell with vacuum): from 9 s (50 atoms, 6 k-points) to 28 s (50 atoms, 20 k-points) on 16 vCPUs (AMD EPYC), summing to 93 s.", "r²SCAN single point with band energies, 3 runs (cell with vacuum): from 24 s (50 atoms, 25 k-points, bands at 14 k-points) to 56 s (80 atoms, 12 k-points, bands at 29 k-points) on 16 vCPUs (AMD EPYC), summing to 1.9 min.", "r²SCAN single point with band energies, 2 runs (10 atoms, bands at 1 k-point): 7 s (4×4×4 k-mesh) and 7 s (98 k-points) on 4 vCPUs (AMD EPYC).", "HSE06 single point with band energies (10 atoms, 4×4×4 k-mesh, bands at 2 k-points): 9 s on 16 vCPUs (AMD EPYC).", "HSE06 single point, 3 runs (cell with vacuum): from 46 s (30 atoms, 9 k-points) to 5.6 min (50 atoms, 6 k-points) on 16 vCPUs (AMD EPYC), summing to 7.9 min.", "Together these used 6.0 vCPU-hours.", "These runs were for 3 cuts of its faces together."]}}